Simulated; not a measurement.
{"formula": "La2GaP", "space_group": "Cmcm", "property": "plasma frequency and Fermi velocity", "method": {"name": "r²SCAN+rVV10", "program": "The DFT code and BoltzTraP2 26.3.1", "known_error": "In our tests on 28 metals, its plasma frequencies missed the measured ones by 13% in the median and were mostly too high, most of all in the magnets Fe and FeSn, at 1.7 and 2.6 times the measured."}, "notes": ["BoltzTraP2 interpolated the bands from 1116 irreducible k-points. The sums over the Fermi surface are at 300 K, without spin–orbit coupling. The plasma frequency is Drude's, unscreened. All electrons are taken to have one mean free path λ, which isn't calculated. Correlations that make electrons heavier are left out."], "values": {"plasma_frequency_eV": 2.25, "rms_fermi_velocity_1e5_m_per_s": 3.2, "resistivity_times_mean_free_path_1e-16_ohm_m2": 33.2, "lowest_plasma_frequency_eV": 0.61, "highest_plasma_frequency_eV": 2.86, "resistivity_times_mean_free_path_along_best_axis_1e-16_ohm_m2": 22.2, "resistivity_times_mean_free_path_along_worst_axis_1e-16_ohm_m2": 384}, "structure": {"cell": {"a": 4.361, "b": 24.527, "c": 4.233}, "sites": [["La", "4c", 0, 0.0689, 0.25], ["La", "4c", 0, 0.3095, 0.25], ["Ga", "4c", 0, 0.4687, 0.25], ["P", "4c", 0, 0.1891, 0.25]], "relaxed_in": "r²SCAN+rVV10", "starting_structure": "a calculated one from the Alexandria database"}, "ground_state": {"method": "r²SCAN+rVV10", "program": "dft", "energy_above_hull_meV_per_atom": 15, "magnetic_order": "none"}, "notes_on_the_results": {"notes": ["The plasma frequency is 2.86 eV along c, 2.57 along a and 0.61 along b, with a root mean square of 2.25. On their own k-mesh, these sums have 0.53 states per eV and atom at the Fermi level.", "The resistivity times λ is 22.2 × 10⁻¹⁶ Ω m² along c, 23.4 along a and 384 along b, with a harmonic mean of 33.2."]}, "run_times": {"this_property": ["r²SCAN+rVV10 single point with band energies, 7 runs (8 atoms, 243 k-points): from 10 s (bands at 422 k-points) to 34 s (bands at 1,116 k-points) on 16 vCPUs (AMD EPYC), summing to 2.1 min.", "BoltzTraP2, band interpolation and Boltzmann transport, 4 runs (8 atoms, 5 bands): from 2 s (75 irreducible k-points) to 8 s (1,116 irreducible k-points) on 4 vCPUs (AMD EPYC), summing to 16 s.", "Together these used 34 vCPU-minutes."]}}